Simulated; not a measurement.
{"formula": "NiPd12Al3", "space_group": "P4/mmm", "property": "magnetic ground state among collinear orders", "method": {"name": "r²SCAN", "program": "dft", "known_error": "On metals of V to Ni other than oxides and halides in our tests, it told rightly whether a magnet has a net moment or is an antiferromagnet in 82 of 96, made strong magnets' net moments 14% too large on average, and gave moments to 13 of 22 that have no magnetic order. Its competing phases and elements may have used any of our builds. Put on one zero, their energies agreed within 0.13 meV per atom in nine of ten, but about one magnetic run in fifty ended in another state."}, "notes": ["The moments are spins alone, and a site's is that within a sphere whose radius is about 0.4 of its atom's shortest bond.", "Plain r²SCAN's moments in the antiferromagnetic metals that we tested were about right where the measured ones are large, but 1 to 2 μB too high where those are about 2 μB or less. Plain r²SCAN also gives moments, small or large, to many metals that have no magnetic order."], "caution": "Some of these results are doubtful; see the notes after them.", "structure": {"cell": {"a": 3.873, "c": 15.329}, "sites": [["Ni", "1a", 0, 0, 0], ["Pd", "1c", 0.5, 0.5, 0], ["Pd", "1d", 0.5, 0.5, 0.5], ["Pd", "2h", 0.5, 0.5, 0.2477], ["Pd", "4i", 0, 0.5, 0.1239], ["Pd", "4i", 0, 0.5, 0.3737], ["Al", "1b", 0, 0, 0.5], ["Al", "2g", 0, 0, 0.2493]], "relaxed_in": "r²SCAN", "starting_structure": "a calculated one from the Alexandria database"}, "values": {"magnetic_order": "antiferromagnetic", "kind_of_order_is_decided_in_this_method": true, "net_moment_μB_per_formula_unit": 0.0, "site_moments_μB": {"Ni": [0.94, -0.94]}, "list_of_orders": [{"order": "the ground state's order (spins opposed in half of the Ni–Ni pairs at 3.87 Å and none at 15.33 Å)", "energy_meV_per_magnetic_atom": -29}, {"order": "spins opposed in half of the Ni–Ni pairs at 3.87 Å and all at 15.33 Å", "energy_meV_per_magnetic_atom": -28}, {"order": "spins opposed in all of the Ni–Ni pairs at 3.87 Å and none at 15.33 Å", "energy_meV_per_magnetic_atom": -20}, {"order": "spins opposed in all of the Ni–Ni pairs at 3.87 Å and all at 15.33 Å", "energy_meV_per_magnetic_atom": -19.6}, {"order": "parallel spins (0.7 μB on Ni)", "energy_meV_per_magnetic_atom": 0}]}, "ground_state": {"method": "r²SCAN", "program": "dft", "energy_above_hull_meV_per_atom": 60}, "notes_on_the_results": {"notes": ["By their coarse meshes of k-points, the list's energies can be several meV off.", "Spins are opposed in half of the Ni–Ni pairs at 3.87 Å and in all at 5.48 Å. The spins form alternating (100) layers, 3.9 Å apart.", "This is the lowest state found from seven collinear starts. The list's distances and energies, per Ni, are from rougher runs with fewer k-points, on the structure relaxed from parallel spins. With the full k-points, and relaxed only where that promised a gain, this state lies 32 meV per Ni below parallel spins. Relaxing this order promised next to no gain, so its structure is the one to which the parallel start relaxed. The list leaves out further states, from +10.8 up."]}}